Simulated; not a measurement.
{"formula": "BaHfF6", "space_group": "Cmme", "property": "electric field gradients and quadrupole couplings", "method": {"name": "r²SCAN", "program": "dft", "known_error": "In our tests on 74 crystals, 83 quadrupole couplings of various elements lay typically 10% from the measured ones, and within 25% four times in five, though small ones can be far off."}, "notes": ["The gradients are for atoms at rest. Vzz is the tensor's principal value of largest size. A coupling is the size of eQVzz/h, for the isotope's tabulated quadrupole moment Q (Stone, IAEA, INDC(NDS)-0833, 2021). A site's number counts its element's sites in the structure's order.", "Spin–orbit coupling is left out, which can move the gradients at and beside Hf. In our tests it moved some heavy elements' by next to nothing, and Bi's in Bi₂Se₃ by over half.", "The remaining notes are on the crystal's structure and ground state.", "The gap of a halide in r²SCAN is typically 25 to 35% too narrow, by our tests.", "With spin–orbit coupling a gap in r²SCAN is usually too narrow, so it needn't be nearer the real one than the gap without."], "structure": {"cell": {"a": 7.578, "b": 11.487, "c": 5.459}, "sites": [["Ba", "4g", 0, 0.25, 0.4375], ["Hf", "4a", 0.25, 0, 0], ["F", "8m", 0, 0.0656, 0.1571], ["F", "16o", 0.1922, 0.1259, 0.7525]], "relaxed_in": "r²SCAN", "starting_structure": "a calculated one from the Materials Project"}, "values": {"sites": {"Ba": {"Vzz_1e21_V_per_m2": 9.55, "asymmetry": 0.8, "Vzz_axis": "along a", "isotope": "137Ba", "quadrupole_coupling_size_MHz": 54.5, "highest_NQR_line_MHz": 30.0}, "Hf": {"Vzz_1e21_V_per_m2": 20.5, "asymmetry": 0.51, "isotope": "177Hf", "quadrupole_coupling_size_MHz": 1672, "highest_NQR_line_MHz": 349}, "F1": {"Vzz_1e21_V_per_m2": 6.16, "asymmetry": 0.47}, "F2": {"Vzz_1e21_V_per_m2": 5.63, "asymmetry": 0.23}}}, "ground_state": {"method": "r²SCAN", "program": "dft", "energy_above_hull_meV_per_atom": 9, "magnetic_order": "none"}, "notes_on_the_results": {"notes": ["The remaining notes are on the crystal's structure and ground state.", "The crystal lies 9 meV per atom above another structure of this formula, one built by analogy with a form of BaZrF₆, in space group P2_1/c."]}, "run_times": {"this_property": ["r²SCAN single point with electric field gradients (16 atoms, 192 k-points): 18 s on 4 vCPUs (AMD EPYC)."]}}